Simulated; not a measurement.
{"formula": "Li2O2", "space_group": "Immm", "property": "band gap", "method": {"name": "HSE06, without phonons or spin–orbit coupling, but for the values that name the coupling", "program": "dft", "known_error": "In our tests on crystals other than halides to which it gave 4 to 6 eV, HSE06 missed 14 measured band gaps by 0.4 eV on average, nearly always too narrow, and 28 edges of absorption by as much, either way."}, "notes": ["HSE06's band edges were sought on its k-mesh, at points where the ground state's bands lie at or near their edges, and where its own levels pointed to a narrower gap. So a place that symmetry doesn't fix is usually taken from those bands, and is only rough.", "Coordinates of k are in the reciprocal axes of the conventional cell."], "caution": "The crystal's structure or ground state is in some doubt; see the notes after the results.", "structure": {"cell": {"a": 3.053, "b": 4.148, "c": 5.325}, "sites": [["Li", "4i", 0, 0, 0.2821], ["O", "4g", 0, 0.3184, 0]], "relaxed_in": "r²SCAN", "starting_structure": "a guess, made by putting other elements into another crystal's structure, and relaxing or resizing it with learned potentials"}, "values": {"band_gap_eV": 4.08, "gap_type": "indirect", "valence_top_at": "zone-boundary point k = (0, 0, 1)", "conduction_bottom_at": "near k = (0, 0.5, 0)", "least_direct_gap_eV": 4.6, "least_direct_gap_at": "near k = (0, 0.52, 0)", "band_gap_with_spin_orbit_eV": 4.08}, "measured": ["Measured on Li2O2 (P63/mmc): optical gap 3.0 eV (powder, 295 K, UV/Vis diffuse reflectance)."], "ground_state": {"method": "r²SCAN", "program": "dft", "energy_above_hull_meV_per_atom": 51, "band_gap_eV": 2.5, "magnetic_order": "none"}, "notes_on_the_results": {"notes": ["Spin–orbit coupling doesn't change the gap in r²SCAN on this structure, and so is taken not to change HSE06's.", "The remaining notes are on the crystal's structure and ground state.", "The crystal lies 51 meV per atom above another structure of this formula, one from the Materials Project in space group P6_3/mmc."]}, "run_times": {"this_property": ["HSE06 single point with band energies (4 atoms, 360 k-points, bands at 2 k-points): 6 s on 16 vCPUs (AMD EPYC).", "r²SCAN+SOC single point with band energies (4 atoms, 288 k-points, with a search for the band edges over many further k-points): 10 s on 4 vCPUs (AMD EPYC).", "Together these used 2.3 vCPU-minutes.", "Of these, the runs added for a study of the band edges with spin–orbit coupling (methods run: r²SCAN+SOC) used 40 vCPU-seconds.", "A calculation may also rest on runs that weren't added for it."]}}